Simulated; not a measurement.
{"formula": "Sr4PtO6", "space_group": "R-3c", "property": "electric field gradients and quadrupole couplings", "method": {"name": "r²SCAN", "program": "dft", "known_error": "In our tests on 74 crystals, 83 quadrupole couplings of various elements lay typically 10% from the measured ones, and within 25% four times in five, though small ones can be far off."}, "notes": ["The gradients are for atoms at rest. Vzz is the tensor's principal value of largest size. A coupling is the size of eQVzz/h, for the isotope's tabulated quadrupole moment Q (Stone, IAEA, INDC(NDS)-0833, 2021). A site's number counts its element's sites in the structure's order.", "Spin–orbit coupling is left out, which can move the gradients at and beside Pt. In our tests it moved some heavy elements' by next to nothing, and Bi's in Bi₂Se₃ by over half.", "The remaining notes are on the crystal's structure and ground state.", "In our tests on compounds of Rh, Ir, Pd, Pt or Au with oxygen or a halogen, the gap in r²SCAN was typically 30 to 50% narrower than HSE06's, which may itself be too wide."], "structure": {"cell": {"a": 9.748, "c": 11.912}, "sites": [["Sr", "6a", 0, 0, 0.25], ["Sr", "18e", 0.3679, 0, 0.25], ["Pt", "6b", 0, 0, 0], ["O", "36f", 0.0273, 0.1852, 0.4]], "relaxed_in": "r²SCAN", "starting_structure": "a measured one from the Crystallography Open Database"}, "values": {"sites": {"Sr1": {"Vzz_1e21_V_per_m2": -16.6, "asymmetry": 0.0, "isotope": "87Sr", "quadrupole_coupling_size_MHz": 122, "highest_NQR_line_MHz": 20.4}, "Sr2": {"Vzz_1e21_V_per_m2": -7.6, "asymmetry": 0.09, "isotope": "87Sr", "quadrupole_coupling_size_MHz": 56.0, "highest_NQR_line_MHz": 9.33}, "Pt": {"Vzz_1e21_V_per_m2": null}, "O": {"Vzz_1e21_V_per_m2": 12.7, "asymmetry": 0.16, "Vzz_axis": "towards a neighbouring Pt", "isotope": "17O", "quadrupole_coupling_size_MHz": 7.84, "highest_NQR_line_MHz": 2.34}}}, "ground_state": {"method": "r²SCAN", "program": "dft", "energy_above_hull_meV_per_atom": 0, "magnetic_order": "none"}, "notes_on_the_results": {"notes": ["In 10²¹ V/m², Vzz comes out as +2.01 (asymmetry 0.00) at Pt. That isn't given as a value, since it's what is left of large parts that cancel, on which our codes have disagreed.", "By Löwdin's projections, O's p orbital along the axis of Vzz holds 1.45 electrons, and the two across it 1.75 each on average. These counts move charge from anions to cations, so they compare only between sites with like neighbours, and to about 0.03 electron. They can explain a change of tens of percent in a gradient, but no smaller one."]}, "run_times": {"this_property": ["r²SCAN single point with electric field gradients (22 atoms, 128 k-points): 23 s on 4 vCPUs (Intel Xeon).", "r²SCAN single point (22 atoms, 128 k-points): 16 s on 4 vCPUs (AMD EPYC).", "Together these used 2.6 vCPU-minutes."]}}